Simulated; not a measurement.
{"formula": "PdF3", "space_group": "R-3c", "property": "plasma frequency and Fermi velocity", "method": {"name": "r²SCAN", "program": "The DFT code and BoltzTraP2 26.3.1", "known_error": "In our tests on 28 metals, its plasma frequencies missed the measured ones by 13% in the median and were mostly too high, most of all in the magnets Fe and FeSn, at 1.7 and 2.6 times the measured."}, "notes": ["These are the figures of the magnetic order that is given, and can change much with that order.", "The remaining notes are on the crystal's structure and ground state.", "A real form can lie above another if it is made at high pressure or temperature. DFT can also misrank two forms, as r²SCAN puts rutile above anatase, and hcp Co above bcc.", "Without a U, r²SCAN can turn an insulating oxide or halide with moments into a metal.", "r²SCAN can give a metal moments that are too large, or that the real one lacks, and can choose the wrong order."], "caution": "Some of these results are doubtful; see the notes after them.", "values": {"plasma_frequency_eV": null, "rms_fermi_velocity_1e5_m_per_s": null, "resistivity_times_mean_free_path_1e-16_ohm_m2": null, "spin_polarisation_of_current_percent": null}, "structure": {"cell": {"a": 5.032, "c": 14.111}, "sites": [["Pd", "6b", 0, 0, 0], ["F", "18e", 0.3508, 0, 0.25]], "relaxed_in": "r²SCAN", "starting_structure": "a calculated one from the Materials Project"}, "ground_state": {"method": "r²SCAN", "program": "dft", "energy_above_hull_meV_per_atom": 20, "magnetic_order": "ferromagnetic"}, "notes_on_the_results": {"notes": ["BoltzTraP2 interpolated the bands from 1652 irreducible k-points. The sums over the Fermi surface are at 300 K, without spin–orbit coupling. The plasma frequency is Drude's, unscreened. All electrons are taken to have one mean free path λ, which isn't calculated. Correlations that make electrons heavier are left out. The figures below failed a check, so they are only a guide, and aren't given as values.", "The plasma frequency is 2.02 eV in the ab plane and 2.16 along c, with a root mean square of 2.07. The root-mean-square velocity is 3.68 × 10⁵ m/s.", "The resistivity times λ is 49.8 × 10⁻¹⁶ Ω m² in the ab plane and 42.0 along c, with a harmonic mean of 46.9.", "The mean plasma frequency is 2.07 eV for the majority spin and 0.00 eV for the minority spin, which add in squares. In these sums the two spins have 0.16 and 0.00 states per eV and atom. With one relaxation time, the current's spin polarisation is 100%, in favour of the majority spin.", "These figures aren't settled: between the two densest k-meshes that were used, the lowest, the middle and the highest plasma frequency differ by 0.24, 0.24 and 0.24 eV, and their root mean square by 12%.", "These figures fail our check of the slopes at some points, where the interpolated ones are about 21% too shallow.", "The remaining notes are on the crystal's structure and ground state.", "The crystal lies 20 meV per atom above another structure of this formula, one from our own calculations in space group R-3.", "The Pd ions lie on a symmetry axis and, by a rough count from the net moment, may have their d level partly filled, and no run started from a Jahn–Teller distortion that alternates from ion to ion. So r²SCAN could have missed a gap that needs such a distortion, or an order of the orbitals or charges."]}, "run_times": {"this_property": ["r²SCAN single point with band energies, 8 runs (8 atoms, 1,024 k-points, spin-polarised): from 9 s (bands at 231 k-points) to 31 s (bands at 826 k-points) on 16 vCPUs, summing to 2.1 min.", "BoltzTraP2, band interpolation and Boltzmann transport, 4 runs (8 atoms, 6 bands): from 4 s (85 irreducible k-points) to 15 s (1,652 irreducible k-points) on 4 vCPUs (Intel Xeon), summing to 29 s.", "Together these used 36 vCPU-minutes."]}}